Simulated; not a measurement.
{"series": "Ions by the loss of H from MH2(SH), in the gas", "what_changes": "the central atom, M", "about": "These values are gathered from the members' own records, and the series may have further members that aren't given here. A pair of members is compared in the methods that have both. The methods disagree on it if two put it in opposite orders, each by more than any stated margin, and it's otherwise too close to tell if one is within that margin. Signs are counted likewise. A percentage is null where the mean size is within the margin. Agreement between methods doesn't show that they're right.", "quantities": [{"quantity": "the threshold at 0 K of dissociative attachment, with the electron on what is lost, in eV", "methods_and_checks": ["A threshold is the least energy that an electron has to bring for the parts at rest, with no barrier or resonance calculated, and a negative one means that the step gives out energy. Single points in PySCF, in a triple-zeta basis with diffuse functions (quadruple zeta for CCSD(T)), on ωB97X-D3(BJ) structures, with a shared spin–orbit shift and, unless the value is vertical, zero-point energy. A member may never have been made. Each ion has the lowest form that any start reached. Other isomers weren't searched for, and may lie lower. Thresholds of attachment aren't checked against measurements."], "members": [{"member": "e⁻ + AlH2(SH) → AlH(SH) + H⁻", "ωB97M-V": 2.85, "PBE0-D3(BJ)": 2.76, "r²SCAN-D4": 2.7, "B2GP-PLYP-D3(BJ)": 2.96, "CCSD(T)": 2.85}, {"member": "e⁻ + SiH2(SH) → SiH(SH) + H⁻", "ωB97M-V": 1.39, "PBE0-D3(BJ)": 1.76, "r²SCAN-D4": 1.8, "B2GP-PLYP-D3(BJ)": 1.76, "CCSD(T)": 1.54}, {"member": "e⁻ + PH2(SH) → PH(SH) + H⁻", "ωB97M-V": 2.44, "PBE0-D3(BJ)": 2.46, "r²SCAN-D4": 2.35, "B2GP-PLYP-D3(BJ)": 2.58, "CCSD(T)": 2.46}, {"member": "e⁻ + AsH2(SH) → AsH(SH) + H⁻", "ωB97M-V": 2.1, "PBE0-D3(BJ)": 2.19, "r²SCAN-D4": 2.09, "B2GP-PLYP-D3(BJ)": 2.28, "CCSD(T)": 2.16}, {"member": "e⁻ + SbH2(SH) → SbH(SH) + H⁻", "ωB97M-V": 1.88, "PBE0-D3(BJ)": 1.98, "r²SCAN-D4": 1.89, "B2GP-PLYP-D3(BJ)": 2.06, "CCSD(T)": 1.94}], "agreement": {"margin": 0.05, "all methods": {"on_each_member's_sign": {"agree": 5, "disagree": 0}, "on_each_pair's_order": {"agree": 10, "disagree": 0}}, "PBE0-D3(BJ) against ωB97M-V": {"on_each_member's_sign": {"agree": 5, "disagree": 0}, "on_each_pair's_order": {"agree": 10, "disagree": 0}, "mean_difference": 0.098, "mean_absolute_difference_as_percent_of_the_mean_size": 6.3, "mean_absolute_difference_in_changes_between_members_as_percent_of_their_mean_size": 28.7}, "r²SCAN-D4 against ωB97M-V": {"on_each_member's_sign": {"agree": 5, "disagree": 0}, "on_each_pair's_order": {"agree": 10, "disagree": 0}, "mean_difference": 0.034, "mean_absolute_difference_as_percent_of_the_mean_size": 6.3, "mean_absolute_difference_in_changes_between_members_as_percent_of_their_mean_size": 35.1}, "B2GP-PLYP-D3(BJ) against ωB97M-V": {"on_each_member's_sign": {"agree": 5, "disagree": 0}, "on_each_pair's_order": {"agree": 10, "disagree": 0}, "mean_difference": 0.196, "mean_absolute_difference_as_percent_of_the_mean_size": 9.2, "mean_absolute_difference_in_changes_between_members_as_percent_of_their_mean_size": 16.1}, "CCSD(T) against ωB97M-V": {"on_each_member's_sign": {"agree": 5, "disagree": 0}, "on_each_pair's_order": {"agree": 10, "disagree": 0}, "mean_difference": 0.058, "mean_absolute_difference_as_percent_of_the_mean_size": 2.7, "mean_absolute_difference_in_changes_between_members_as_percent_of_their_mean_size": 9.8}}}, {"quantity": "the threshold at 0 K of dissociative ionisation, in eV", "methods_and_checks": ["A threshold is the least energy that an electron has to bring for the parts at rest, with no barrier or resonance calculated, and a negative one means that the step gives out energy. Single points in PySCF, in a triple-zeta basis with diffuse functions (quadruple zeta for CCSD(T)), on ωB97X-D3(BJ) structures, with a shared spin–orbit shift and, unless the value is vertical, zero-point energy. A member may never have been made. Each ion has the lowest form that any start reached. Other isomers weren't searched for, and may lie lower. The check that follows covers only the members that are marked as within it. On 16 measured thresholds of dissociative ionisation (of halomethanes, three hydrides and three carbonyls), ωB97M-V is off by a mean of 0.25 eV (2.1%), which passes the limit of 3% that was set beforehand, as do its trends."], "members": [{"member": "e⁻ + AlH2(SH) → AlH(SH)⁺ + H + 2 e⁻", "ωB97M-V": 10.63, "PBE0-D3(BJ)": 10.58, "r²SCAN-D4": 10.67, "B2GP-PLYP-D3(BJ)": 10.57, "CCSD(T)": 10.7}, {"member": "e⁻ + SiH2(SH) → SiH(SH)⁺ + H + 2 e⁻", "ωB97M-V": 10.98, "PBE0-D3(BJ)": 11.03, "r²SCAN-D4": 11.08, "B2GP-PLYP-D3(BJ)": 10.96, "CCSD(T)": 11.1}, {"member": "e⁻ + PH2(SH) → PH(SH)⁺ + H + 2 e⁻", "ωB97M-V": 11.25, "PBE0-D3(BJ)": 11.3, "r²SCAN-D4": 11.32, "B2GP-PLYP-D3(BJ)": 11.2, "CCSD(T)": 11.29}, {"member": "e⁻ + AsH2(SH) → AsH(SH)⁺ + H + 2 e⁻", "ωB97M-V": 10.88, "PBE0-D3(BJ)": 10.88, "r²SCAN-D4": 10.92, "B2GP-PLYP-D3(BJ)": 10.79, "CCSD(T)": 10.9}, {"member": "e⁻ + SbH2(SH) → SbH(SH)⁺ + H + 2 e⁻", "ωB97M-V": 10.45, "PBE0-D3(BJ)": 10.38, "r²SCAN-D4": 10.43, "B2GP-PLYP-D3(BJ)": 10.3, "CCSD(T)": 10.4}], "agreement": {"margin": 0.05, "all methods": {"on_each_member's_sign": {"agree": 5, "disagree": 0}, "on_each_pair's_order": {"agree": 10, "disagree": 0}}, "PBE0-D3(BJ) against ωB97M-V": {"on_each_member's_sign": {"agree": 5, "disagree": 0}, "on_each_pair's_order": {"agree": 10, "disagree": 0}, "mean_difference": -0.004, "mean_absolute_difference_as_percent_of_the_mean_size": 0.4, "mean_absolute_difference_in_changes_between_members_as_percent_of_their_mean_size": 17.4}, "r²SCAN-D4 against ωB97M-V": {"on_each_member's_sign": {"agree": 5, "disagree": 0}, "on_each_pair's_order": {"agree": 10, "disagree": 0}, "mean_difference": 0.046, "mean_absolute_difference_as_percent_of_the_mean_size": 0.5, "mean_absolute_difference_in_changes_between_members_as_percent_of_their_mean_size": 13.8}, "B2GP-PLYP-D3(BJ) against ωB97M-V": {"on_each_member's_sign": {"agree": 5, "disagree": 0}, "on_each_pair's_order": {"agree": 10, "disagree": 0}, "mean_difference": -0.074, "mean_absolute_difference_as_percent_of_the_mean_size": 0.7, "mean_absolute_difference_in_changes_between_members_as_percent_of_their_mean_size": 15.4}, "CCSD(T) against ωB97M-V": {"on_each_member's_sign": {"agree": 5, "disagree": 0}, "on_each_pair's_order": {"agree": 10, "disagree": 0}, "mean_difference": 0.04, "mean_absolute_difference_as_percent_of_the_mean_size": 0.6, "mean_absolute_difference_in_changes_between_members_as_percent_of_their_mean_size": 20.0}}}, {"quantity": "the threshold at 0 K of dissociative attachment, with the electron on what remains, in eV", "methods_and_checks": ["A threshold is the least energy that an electron has to bring for the parts at rest, with no barrier or resonance calculated, and a negative one means that the step gives out energy. Single points in PySCF, in a triple-zeta basis with diffuse functions (quadruple zeta for CCSD(T)), on ωB97X-D3(BJ) structures, with a shared spin–orbit shift and, unless the value is vertical, zero-point energy. A member may never have been made. Each ion has the lowest form that any start reached. Other isomers weren't searched for, and may lie lower. Thresholds of attachment aren't checked against measurements."], "members": [{"member": "e⁻ + AlH2(SH) → AlH(SH)⁻ + H", "ωB97M-V": 2.03, "PBE0-D3(BJ)": 1.91, "r²SCAN-D4": 2.03, "B2GP-PLYP-D3(BJ)": 2.05, "CCSD(T)": 2.01}, {"member": "e⁻ + SiH2(SH) → SiH(SH)⁻ + H", "ωB97M-V": 1.45, "PBE0-D3(BJ)": 1.42, "r²SCAN-D4": 1.48, "B2GP-PLYP-D3(BJ)": 1.51, "CCSD(T)": 1.46}, {"member": "e⁻ + PH2(SH) → PH(SH)⁻ + H", "ωB97M-V": 1.88, "PBE0-D3(BJ)": 1.82, "r²SCAN-D4": 1.84, "B2GP-PLYP-D3(BJ)": 1.86, "CCSD(T)": 1.86}, {"member": "e⁻ + AsH2(SH) → AsH(SH)⁻ + H", "ωB97M-V": 1.5, "PBE0-D3(BJ)": 1.48, "r²SCAN-D4": 1.5, "B2GP-PLYP-D3(BJ)": 1.49, "CCSD(T)": 1.49}, {"member": "e⁻ + SbH2(SH) → SbH(SH)⁻ + H", "ωB97M-V": 1.14, "PBE0-D3(BJ)": 1.12, "r²SCAN-D4": 1.16, "B2GP-PLYP-D3(BJ)": 1.13, "CCSD(T)": 1.13}], "agreement": {"margin": 0.05, "all methods": {"on_each_member's_sign": {"agree": 5, "disagree": 0}, "on_each_pair's_order": {"agree": 9, "disagree": 0, "too_close_to_tell": 1}}, "PBE0-D3(BJ) against ωB97M-V": {"on_each_member's_sign": {"agree": 5, "disagree": 0}, "on_each_pair's_order": {"agree": 9, "disagree": 0, "too_close_to_tell": 1}, "mean_difference": -0.05, "mean_absolute_difference_as_percent_of_the_mean_size": 3.1, "mean_absolute_difference_in_changes_between_members_as_percent_of_their_mean_size": 10.9}, "r²SCAN-D4 against ωB97M-V": {"on_each_member's_sign": {"agree": 5, "disagree": 0}, "on_each_pair's_order": {"agree": 9, "disagree": 0, "too_close_to_tell": 1}, "mean_difference": 0.002, "mean_absolute_difference_as_percent_of_the_mean_size": 1.1, "mean_absolute_difference_in_changes_between_members_as_percent_of_their_mean_size": 7.2}, "B2GP-PLYP-D3(BJ) against ωB97M-V": {"on_each_member's_sign": {"agree": 5, "disagree": 0}, "on_each_pair's_order": {"agree": 9, "disagree": 0, "too_close_to_tell": 1}, "mean_difference": 0.008, "mean_absolute_difference_as_percent_of_the_mean_size": 1.5, "mean_absolute_difference_in_changes_between_members_as_percent_of_their_mean_size": 8.6}, "CCSD(T) against ωB97M-V": {"on_each_member's_sign": {"agree": 5, "disagree": 0}, "on_each_pair's_order": {"agree": 9, "disagree": 0, "too_close_to_tell": 1}, "mean_difference": -0.01, "mean_absolute_difference_as_percent_of_the_mean_size": 0.9, "mean_absolute_difference_in_changes_between_members_as_percent_of_their_mean_size": 3.2}}}]}